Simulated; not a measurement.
{"subject": "ZnO with Si on 2.78% of the Zn sites (1.2×10²¹ cm⁻³)", "series": ["Dopants on 2.78% of the Zn sites of ZnO (1.2×10²¹ cm⁻³)", "Si on Zn in ZnO"], "host": {"name": "ZnO", "space_group": "P6_3mc", "conventional_vectors_ang": {"a": [3.235, 0.0, 0.0], "b": [-1.618, 2.802, 0.0], "c": [0.0, 0.0, 5.212]}, "about": "Its lattice was relaxed beforehand in our DFT code, with r²SCAN.", "conduction_edge_at": "Γ", "valence_edge_at": "Γ"}, "cell": {"about": "One neutral dopant in a periodic cell with the undoped lattice, so the dopants form an ordered array, all of them substitutional, with no pairs, clusters or compensating defects. It doesn't show whether so much can be dissolved, or how much of it would be active in a real sample. In particular, one neutral dopant can't form a negative DX centre by taking another's electron.", "formula": "Zn35O36Si", "nearest_dopants_apart_ang": 9.7, "vectors_ang": [[9.706, 0.0, 0.0], [4.853, 8.406, 0.0], [0.0, 0.0, 10.423]]}, "structure": {"method": "r²SCAN in VASP 6.6.1 (our patched build), on a k-mesh of 3×3×3, through Γ, with our own optimiser. PBEsol first relaxed 6 starts with no symmetry in a cell of 72 atoms: the dopant on its site, with its neighbours moved out or in, with a bond broken in either of two ways, and shaken. r²SCAN then relaxed the lowest few there, each with the symmetry that it nearly had, and the best once more with no symmetry and a bond stretched. That search was repeated in a cell of 32 atoms, where free electrons cost more, and its best form, if new, was tried too. A form with less symmetry is taken only if it's lower by about 0.03 eV. In r²SCAN, a dopant whose valence differs from the replaced atom's began with a moment, and unless one is given lost it, or was lower without it. A hybrid's own relaxation, which wasn't run, might trap a carrier that this leaves free.", "known_error": "The search can miss a lower form for a dopant with two or more spare electrons. ", "site": "Zn site, beside 4 O", "point_group": "3m", "keeps_the_site's_symmetry": true, "dopant's_move_ang": 0.01, "bonds_ang": ["O 1.662", "O 1.663", "O 1.663", "O 1.663"], "the_replaced_atom's_bonds_ang": ["O 1.971", "O 1.971", "O 1.971", "O 1.978"], "atoms_near_the_dopant_ang": ["Si 0.000 0.000 0.000", "O 0.000 0.000 1.662", "O -1.362 -0.786 -0.542", "O 0.000 1.572 -0.542", "O 1.361 -0.786 -0.542", "Zn -1.659 -0.957 2.594", "Zn 0.000 1.915 2.594", "Zn 1.658 -0.958 2.594", "Zn -1.608 -0.929 -2.653", "Zn 0.000 1.857 -2.653", "Zn 1.608 -0.929 -2.653", "O 0.000 0.000 -3.250", "Zn 1.655 2.815 -0.006", "Zn -1.610 -2.840 -0.006", "Zn 3.265 0.026 -0.006", "Zn 1.610 -2.840 -0.006", "Zn -3.265 0.026 -0.006", "Zn -1.655 2.815 -0.006", "O 1.617 2.793 1.949", "O -1.610 -2.797 1.949", "O 3.227 0.004 1.949", "O 1.610 -2.797 1.949", "O -3.227 0.004 1.949", "O -1.617 2.793 1.949", "O 3.227 1.863 -0.654", "O 0.000 -3.726 -0.654", "O -3.227 1.863 -0.654"]}, "lattice_strain": {"method": "r²SCAN in VASP 6.6.1 (our patched build): the doped cell's stress, less the undoped cell's and corrected for the plane waves' cutoff and the forces left on its atoms, over the host's stiffness. This is the strain that would free the cell, to first order, averaged over the dopant's orientations. It includes the free carriers' own effect. The bands below are at the undoped lattice, and the gap's further change is the undoped host's under this strain, in r²SCAN.", "known_error": "Against measured lattices, for 17 dopants in Si, Ge, diamond, GaAs, GaSb and two oxides, the median error in the strain over the dopants' density was 0.25 Å³, or 9%, with every sign right, which passed our check. In those oxides, Nb's in SrTiO₃ was 1% too large, and Sn's in In₂O₃ 37% too small. It has no layered host.", "mean_linear_strain_percent": 0.125, "by_axis_percent": {"across c": 0.032, "along c": 0.309}, "linear_strain_over_the_dopants'_density_ang3": 1.06, "gap's_further_change_eV": -0.009}, "bands": {"method": "Each method is a self-consistent run in VASP 6.6.1 (our patched build) on the structure above, with a Gaussian smearing of 0.08 eV and no spin–orbit coupling. Our own script unfolds its orbitals by projecting them on the host's Bloch states. A doped cell's band edge is where most of the weight of the host's edge state has gone, so the dopant's own states may lie in the gap beyond it. Where the dopant splits degenerate states, an edge or valley is the mean of those that fold onto one k-point of the cell. Changes are from the same cell with no dopant, and an edge's own shift is against the mean potential at the cores of the host's atoms beyond the dopant's neighbours. A share on an atom is that of the weight within all the atoms' spheres. Carriers count as free where over half of their orbital (or 35%, if that gives a whole number of them) lies on the host's few states nearest the edge, or nearly all on its nearest dozen, and the edge itself holds some. Two filled orbitals that share one such state evenly count as one. The plane waves reach 430 eV, with the PAW files O_GW, Si_GW and Zn_GW. The undoped host's Fermi surface for that many carriers comes from fine k-meshes of its primitive cell, in the same method, at 0 K, and gives the rigid bands' values. The unfolded band's shift and slope at one pair of k-points then give the values with the dopant, and those with the same carriers in a uniform background in its place. Those points lie away from the array's Bragg planes, on HSE06's surface for the nearest of 0.5, 1, 2 or 3 carriers in the cell. An ordered array also slows an orbital just by mixing in the host's states that it folds nearby, as a random alloy wouldn't. So the slope is divided by that which the same mixture of up to 14 of the nearest would have in the rigid bands. The Fermi level and the edges keep the array's repulsion between those states, except among nearly level ones, whose mean is taken. The optical mass is ne²/ε₀ωp², with ωp unscreened, so a measured plasma edge lies lower by about √ε∞. It has no enhancement by phonons. None of these functionals has the carriers' dynamical screening, which narrows a real doped crystal's gap, and only the hybrid has part of their exchange. The absorption edge is the lowest vertical transition that the carriers don't block, whether or not it's allowed, with no excitons or band tails. The band that holds no carriers is taken to shift as its edge does. The array folds host states near the conduction edge onto each other, and the dopant's self-consistent potential mixes them. The scattering potential is the root-mean-square matrix element between those that first become nearly level, about 1.05 eV from the edge and 0.60 Å⁻¹ apart, times the cell's volume. Where a second band is nearly level at the same wavevector, the mean includes the element with it too, which may be zero by symmetry. In the Born approximation the rate of scattering between them goes as its square. It isn't a mobility, and says nothing of scattering between other states. It's left out where the dopant mixes them strongly with further levels.", "known_error": "The masses missed our check against measured plasma energies: for 10 pairs of host and dopant, HSE06's median error was 32%, and the meta-GGAs' 19 to 34%. In HSE06, Mo in In₂O₃ got no mass, and counts as a miss. P in Ge was within 1%, Sn in In₂O₃ about 10% too light, C in GaAs 45% too heavy, and Nb in SrTiO₃ 65% too light. Two labs' masses for Al in ZnO themselves differ by a factor of 1.8. The rise of the absorption edge, or of the Fermi level over the valence edge, missed our check: for 10 donors in oxides and GaN, HSE06's was always above the measured one, by a median of 0.24 eV, or 82%, and the meta-GGAs' by 0.23 to 0.29 eV. It had the right order in 39 of the 41 pairs of one lab's samples that differ by over 0.05 eV. The gap's narrowing by carriers missed our check: for Si in β-Ga₂O₃ and Zn in GaAs, HSE06 gave only about 12% of that inferred from measurements, and the meta-GGAs about 5%. In our tests on F in ZnO and Al in Si, a cutoff of 620 eV with finer grids moved the meta-GGAs' change of gap, Fermi level and mass by at most 1%. For Al in 54 atoms of Si, a finer k-mesh moved HSE06's by 3%, 1% and under 1%. The array's shape matters. For 147 dopants in two shapes of cell, scaled to one concentration, r²SCAN's change of gap differed by a median of 0.012 eV (28% of it), and for one in ten by over 0.04 eV, or more than its own size. Between two shapes of cell, for 120 donors and acceptors in r²SCAN, the dopant's effect on the Fermi level differed by a median of 0.006 eV (2% of its depth), and for one in ten by over 0.04 eV (9%). Its effect on the mass differed by under 4% of the mass for nine in ten.", "HSE06, a screened hybrid": {"k_mesh": "2×2×2, shifted off Γ", "spin": "It was run without spin.", "outcome": "Each dopant gives 2 free electrons to the host's conduction band, or 2.4×10²¹ cm⁻³.", "undoped_gap_eV": 2.514, "gap_change_eV": -0.295, "conduction_edge": {"shift_eV": -0.321, "weight_kept_percent": 98, "on_the_dopant_percent": 1.0}, "valence_edge": {"shift_eV": -0.026, "weight_kept_percent": 82, "on_the_dopant_percent": 0.0}, "free_electrons": {"with_the_dopant": {"fermi_level_above_the_conduction_edge_eV": 1.725, "fermi_level_above_the_valence_edge_eV": 3.943, "absorption_edge's_rise_eV": 1.648, "optical_mass_in_electron_masses": 0.52, "unscreened_plasma_energy_eV": 2.5}, "undoped_in_a_uniform_background": {"gap_change_eV": -0.243, "fermi_level_above_the_conduction_edge_eV": 1.751, "absorption_edge's_rise_eV": 1.727, "optical_mass_in_electron_masses": 0.514, "unscreened_plasma_energy_eV": 2.51}, "undoped_with_rigid_bands": {"fermi_level_above_the_conduction_edge_eV": 1.663, "absorption_edge's_rise_eV": 1.881, "optical_mass_in_electron_masses": 0.533, "optical_mass_by_axis": {"across c": 0.54, "along c": 0.52}, "unscreened_plasma_energy_eV": 2.47, "states_at_the_fermi_level_per_eV_cm3": 2.9e+21}}, "band_at_the_fermi_surface": {"slope_over_the_undoped_band's": 1.02, "with_only_the_seven_nearest_put_down_to_the_array": 1.02, "with_the_array's_own_slowing": 1.01, "weight_kept_percent": 96, "on_the_dopant_percent": 0.7, "mostly_in_its_shell": "s", "on_the_replaced_atom_when_undoped_percent": 1.2}, "scattering_potential_for_electrons_eV_ang3": 52.0}, "r²SCAN, a meta-GGA": {"k_mesh": "4×4×4, shifted off Γ", "spin": "It was run without spin.", "outcome": "Each dopant gives 2 free electrons to the host's conduction band, or 2.4×10²¹ cm⁻³.", "undoped_gap_eV": 1.232, "gap_change_eV": -0.106, "conduction_edge": {"shift_eV": -0.123, "weight_kept_percent": 98, "on_the_dopant_percent": 1.0}, "valence_edge": {"shift_eV": -0.017, "weight_kept_percent": 81, "on_the_dopant_percent": 0.0}, "free_electrons": {"with_the_dopant": {"fermi_level_above_the_conduction_edge_eV": 1.66, "fermi_level_above_the_valence_edge_eV": 2.786, "absorption_edge's_rise_eV": 1.763, "optical_mass_in_electron_masses": 0.573, "unscreened_plasma_energy_eV": 2.38}, "undoped_in_a_uniform_background": {"gap_change_eV": -0.05, "fermi_level_above_the_conduction_edge_eV": 1.691, "absorption_edge's_rise_eV": 1.85, "optical_mass_in_electron_masses": 0.565, "unscreened_plasma_energy_eV": 2.4}, "undoped_with_rigid_bands": {"fermi_level_above_the_conduction_edge_eV": 1.677, "absorption_edge's_rise_eV": 1.886, "optical_mass_in_electron_masses": 0.565, "optical_mass_by_axis": {"across c": 0.573, "along c": 0.551}, "unscreened_plasma_energy_eV": 2.39, "states_at_the_fermi_level_per_eV_cm3": 3.1e+21}, "rigid_bands'_change_with_spin_orbit_coupling": {"fermi_level's_depth_eV": 0.0, "optical_mass_percent": 0}}, "band_at_the_fermi_surface": {"slope_over_the_undoped_band's": 0.99, "with_only_the_seven_nearest_put_down_to_the_array": 0.99, "with_the_array's_own_slowing": 0.98, "weight_kept_percent": 96, "on_the_dopant_percent": 0.7, "mostly_in_its_shell": "s", "on_the_replaced_atom_when_undoped_percent": 1.2}, "scattering_potential_for_electrons_eV_ang3": 28.0}, "TASK, a meta-GGA made for band gaps": {"k_mesh": "4×4×4, shifted off Γ", "spin": "It was run without spin.", "outcome": "Each dopant gives 2 free electrons to the host's conduction band, or 2.4×10²¹ cm⁻³.", "undoped_gap_eV": 2.069, "gap_change_eV": -0.182, "conduction_edge": {"shift_eV": -0.191, "weight_kept_percent": 98, "on_the_dopant_percent": 1.0}, "valence_edge": {"shift_eV": -0.008, "weight_kept_percent": 81, "on_the_dopant_percent": 0.0}, "free_electrons": {"with_the_dopant": {"fermi_level_above_the_conduction_edge_eV": 1.61, "fermi_level_above_the_valence_edge_eV": 3.496, "absorption_edge's_rise_eV": 1.642, "optical_mass_in_electron_masses": 0.549, "unscreened_plasma_energy_eV": 2.43}, "undoped_in_a_uniform_background": {"gap_change_eV": -0.13, "fermi_level_above_the_conduction_edge_eV": 1.641, "absorption_edge's_rise_eV": 1.726, "optical_mass_in_electron_masses": 0.54, "unscreened_plasma_energy_eV": 2.45}, "undoped_with_rigid_bands": {"fermi_level_above_the_conduction_edge_eV": 1.615, "absorption_edge's_rise_eV": 1.83, "optical_mass_in_electron_masses": 0.543, "optical_mass_by_axis": {"across c": 0.55, "along c": 0.528}, "unscreened_plasma_energy_eV": 2.44, "states_at_the_fermi_level_per_eV_cm3": 3e+21}}, "band_at_the_fermi_surface": {"slope_over_the_undoped_band's": 0.99, "with_only_the_seven_nearest_put_down_to_the_array": 0.99, "with_the_array's_own_slowing": 0.98, "weight_kept_percent": 96, "on_the_dopant_percent": 0.7, "mostly_in_its_shell": "s", "on_the_replaced_atom_when_undoped_percent": 1.2}, "scattering_potential_for_electrons_eV_ang3": 38.0}, "LAK, a meta-GGA made for gaps and bonding": {"k_mesh": "4×4×4, shifted off Γ", "spin": "It was run without spin.", "outcome": "Each dopant gives 2 free electrons to the host's conduction band, or 2.4×10²¹ cm⁻³.", "undoped_gap_eV": 1.465, "gap_change_eV": -0.096, "conduction_edge": {"shift_eV": -0.111, "weight_kept_percent": 98, "on_the_dopant_percent": 1.0}, "valence_edge": {"shift_eV": -0.015, "weight_kept_percent": 81, "on_the_dopant_percent": 0.0}, "free_electrons": {"with_the_dopant": {"fermi_level_above_the_conduction_edge_eV": 1.624, "fermi_level_above_the_valence_edge_eV": 2.993, "absorption_edge's_rise_eV": 1.737, "optical_mass_in_electron_masses": 0.569, "unscreened_plasma_energy_eV": 2.39}, "undoped_in_a_uniform_background": {"gap_change_eV": -0.022, "fermi_level_above_the_conduction_edge_eV": 1.653, "absorption_edge's_rise_eV": 1.839, "optical_mass_in_electron_masses": 0.56, "unscreened_plasma_energy_eV": 2.41}, "undoped_with_rigid_bands": {"fermi_level_above_the_conduction_edge_eV": 1.645, "absorption_edge's_rise_eV": 1.853, "optical_mass_in_electron_masses": 0.561, "optical_mass_by_axis": {"across c": 0.567, "along c": 0.549}, "unscreened_plasma_energy_eV": 2.4, "states_at_the_fermi_level_per_eV_cm3": 3.1e+21}}, "band_at_the_fermi_surface": {"slope_over_the_undoped_band's": 0.99, "with_only_the_seven_nearest_put_down_to_the_array": 0.98, "with_the_array's_own_slowing": 0.98, "weight_kept_percent": 96, "on_the_dopant_percent": 0.7, "mostly_in_its_shell": "s", "on_the_replaced_atom_when_undoped_percent": 1.2}, "scattering_potential_for_electrons_eV_ang3": 35.0}, "agreement": "The methods agree on the number of free carriers. At the undoped lattice the gap narrows in HSE06, r²SCAN, TASK and LAK. Against the rigid bands', the optical mass changes by no more than 8% in HSE06, r²SCAN, TASK and LAK."}, "run_times": ["PBEsol relaxation of a doped cell in VASP, 12 runs (32 to 72 atoms): 100 to 1,597 s each on 8 vCPUs (AMD EPYC, Intel Xeon).", "r²SCAN relaxation of a doped cell in VASP, 5 runs (32 to 72 atoms): 1,709 to 2,625 s each on 32 vCPUs (AMD EPYC, Intel Xeon).", "r²SCAN relaxation of a doped cell in VASP, 4 runs (32 atoms): 784 to 2,839 s each on 16 vCPUs (AMD EPYC, Intel Xeon).", "r²SCAN bands of the doped cell in VASP (72 atoms): 526 s on 32 vCPUs (AMD EPYC).", "r²SCAN stress of the doped cell in VASP (72 atoms): 2,082 s on 16 vCPUs (AMD EPYC).", "r²SCAN stress of the undoped cell in VASP (72 atoms): 1,327 s on 16 vCPUs (AMD EPYC).", "r²SCAN bands of the undoped cell in VASP (72 atoms): 650 s on 32 vCPUs (AMD EPYC).", "r²SCAN bands of the undoped cell with carriers in a uniform background in VASP (72 atoms): 1,123 s on 32 vCPUs (AMD EPYC).", "TASK bands of the doped cell in VASP (72 atoms): 806 s on 32 vCPUs (Intel Xeon).", "TASK bands of the undoped cell in VASP (72 atoms): 1,200 s on 32 vCPUs (AMD EPYC).", "TASK bands of the undoped cell with carriers in a uniform background in VASP (72 atoms): 1,132 s on 32 vCPUs (AMD EPYC).", "LAK bands of the doped cell in VASP (72 atoms): 658 s on 32 vCPUs (AMD EPYC).", "LAK bands of the undoped cell in VASP (72 atoms): 619 s on 32 vCPUs (AMD EPYC).", "LAK bands of the undoped cell with carriers in a uniform background in VASP (72 atoms): 574 s on 32 vCPUs (AMD EPYC).", "HSE06 bands of the doped cell in VASP (72 atoms): 4,479 s on 32 vCPUs (AMD EPYC).", "HSE06 bands of the undoped cell in VASP (72 atoms): 3,093 s on 32 vCPUs (AMD EPYC).", "HSE06 bands of the undoped cell with carriers in a uniform background in VASP (72 atoms): 3,571 s on 32 vCPUs (AMD EPYC)."]}